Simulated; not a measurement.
{"formula": "HgZnTe2", "space_group": "P-4m2", "property": "surface energy and band edges", "of": {"face": "(1 1 2)", "termination": "Te, with HgZn at 0.10 Å beneath it as cut"}, "method": {"name": "r²SCAN+rVV10 on a slab, with HSE06 for the band edges that are marked so", "program": "dft", "known_error": "In our tests on ten faces, ionisation energies were on average 0.4 eV off in HSE06 and 0.8 in r²SCAN, and up to 1.1 and 1.7 too low (MgO), and seven faces' affinities 0.3 and 0.4 eV off on average, and up to 0.9 and 1.2; the surface energy is untested."}, "notes": ["The cut breaks 3.6 Hg–Te (2.81 Å) and 3.6 Zn–Te (2.65 Å) bonds per nm², for the two new faces together.", "The slab is bare and stoichiometric. A learned potential (PET-OMat) chose its cut and starting positions, from which r²SCAN+rVV10 relaxed it, with its middle held. A reconstruction may have been missed.", "The remaining notes are on the crystal's structure and ground state.", "The ground state's two gaps alone don't show whether spin–orbit coupling has inverted the bands.", "Without spin–orbit coupling, a narrow gap in r²SCAN+rVV10 of a compound of Sb, Te, Hg or Tl can be too wide as well as too narrow.", "With spin–orbit coupling a gap in r²SCAN+rVV10 is usually too narrow, unless the bands are inverted, so it needn't be nearer the real one than the gap without."], "caution": "Some of these results are doubtful; see the notes after them.", "structure": {"cell": {"a": 4.439, "c": 6.341}, "sites": [["Hg", "1a", 0, 0, 0], ["Zn", "1c", 0.5, 0.5, 0.5], ["Te", "2g", 0, 0.5, 0.2717]], "relaxed_in": "r²SCAN+rVV10", "starting_structure": "a calculated one from the Materials Project", "slab": {"atoms": 40, "thickness_A": 22.3, "surface_cell": {"a": 6.28, "b": 8.92, "gamma": 90.0}}}, "values": {"surface_energy_J_per_m2": 0.33, "ionisation_energy_eV": 5.09, "electron_affinity_eV": 4.58, "ionisation_energy_hse06_eV": 5.32, "electron_affinity_hse06_eV": 4.35, "gap_at_face_eV": 0.51, "tensile_surface_stress_averaged_over_directions_N_per_m": 0.4, "outer_atoms_move_out_from_slab_middle_A": {"Te": 0.23}}, "ground_state": {"method": "r²SCAN+rVV10", "program": "dft", "energy_above_hull_meV_per_atom": 11, "magnetic_order": "none"}, "notes_on_the_results": {"notes": ["The values leave out spin–orbit coupling, which takes the crystal's gap from 0.51 to 0.26 eV, and can move both band edges. If it inverts the bands, the real face may have states that cross the gap.", "The remaining notes are on the crystal's structure and ground state.", "Another structure of this formula, one built by analogy in space group I-42d, lies 8 meV per atom below the crystal."]}, "run_times": {"this_property": ["The learned potential PET-OMat, first guess at the structure, which DFT may not use (4 atoms): 9 s on 4 vCPUs (AMD EPYC).", "The learned potential PET-OMat, screening and relaxations of candidate slabs, 3 runs (at most 128 atoms): from 47 s (1 face) to 2.3 min (12 faces) on 16 vCPUs, summing to 4.0 min.", "r²SCAN+rVV10 relaxation in a fixed cell, 8 runs (cell with vacuum): from 20 s (16 atoms, 16 k-points, 5 steps) to 73 s (48 atoms, 10 k-points, 6 steps) on 16 vCPUs (AMD EPYC), summing to 5.5 min.", "r²SCAN+rVV10 single point, 8 runs: from 11 s (4 atoms, 280 k-points) to 33 s (28 atoms, 6 k-points, cell with vacuum) on 4 vCPUs (AMD EPYC), summing to 2.6 min.", "r²SCAN+rVV10 single point, 9 runs (cell with vacuum): from 16 s (16 atoms, 35 k-points) to 59 s (48 atoms, 21 k-points) on 16 vCPUs (AMD EPYC), summing to 4.6 min.", "r²SCAN+rVV10 single point with band energies, 4 runs (cell with vacuum): from 32 s (24 atoms, 25 k-points, bands at 10 k-points) to 2.2 min (48 atoms, 21 k-points, bands at 21 k-points) on 16 vCPUs (AMD EPYC), summing to 5.0 min.", "r²SCAN+rVV10 single point with band energies, 2 runs (4 atoms, bands at 1 k-point): 7 s (108 k-points) and 9 s (245 k-points) on 4 vCPUs (AMD EPYC).", "HSE06 single point (4 atoms, 108 k-points): 11 s on 16 vCPUs (AMD EPYC).", "HSE06 single point, 4 runs (cell with vacuum): from 35 s (16 atoms, 9 k-points) to 3.2 min (32 atoms, 8 k-points) on 16 vCPUs (AMD EPYC), summing to 7.6 min.", "Together these used 7.3 vCPU-hours.", "These runs were for 4 cuts of its faces together."]}}